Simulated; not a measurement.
{"formula": "CaSe", "space_group": "Fm-3m", "property": "the optical frequencies, with the atoms that move in each", "method": {"name": "lattice dynamics at Γ, starting from the crystal as relaxed in B3LYP", "program": "our DFT code", "run_in": "B3LYP", "as_run": ["Our DFT code calculated the vibrations at Γ by perturbation theory in B3LYP, for the relaxed crystal."], "in_general": "The harmonic frequencies at the zone centre of the primitive cell are calculated in the ground state's own method and magnetic order, for a metal or an insulator. They leave out the longitudinal shift, anharmonicity and the rest of the zone, so they can't show that a crystal is stable. Against 15 or more crystals' measurements, r²SCAN's and HSE06's highest frequency was typically 2 or 3% off, more if soft. Our DFT code gives the force constants, or VASP the forces on displaced atoms, from which our own scripts take them. The scripts impose the crystal's symmetry and the acoustic sum rule, and find the modes."}, "notes": ["Our DFT code calculated the vibrations at Γ by perturbation theory in B3LYP, for the relaxed crystal."], "values": {"lowest_optical_vibration_at_Γ_in_cm⁻¹": 164, "highest_vibration_at_Γ_without_the_longitudinal_shift_in_cm⁻¹": 164}, "structure": {"cell": {"a": 6.008}, "sites": [["Ca", "4a", 0, 0, 0], ["Se", "4b", 0.5, 0.5, 0.5]], "relaxed_in": "B3LYP", "starting_structure": "a measured one from the Crystallography Open Database"}, "notes_on_the_results": {"notes": ["Optical vibrations at Γ in cm⁻¹: 164 (×3). Its kinetic energy is 66% Ca and 34% Se. In a polar crystal these are the transverse frequencies.", "Each element's frequency in cm⁻¹, if one of its atoms moved in every primitive cell, all in step, with the other atoms held, as a root mean square over sites and directions: Ca 133 and Se 95. The root mean square of all the frequencies at Γ, with the three acoustic ones as zero, is 116 cm⁻¹."]}, "run_times": {"this_calculation": ["Our DFT code, B3LYP DFPT Γ-point phonons with their ground state (2 atoms, 6×6×6 k-mesh): 43 s on 16 vCPUs (Intel Xeon)."]}}